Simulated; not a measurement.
{"formula": "CaFe4Sb12", "space_group": "Im-3", "property": "relaxed structure and ground state", "method": {"name": "AM05", "program": "VASP 6.6.1", "in_general": "The crystal is relaxed with density functional theory in VASP, a plane-wave PAW code, using AM05, a GGA functional, with spin. DFT starts from a learned potential's guess (PET-MAD or PET-OMat) where that lies near the starting structure, and from the starting structure too where the guess goes far. A few collinear magnetic orders are tried wherever a moment survives, and the relaxation keeps the starting symmetry unless such an order lowers it. All this is at 0 K, for perfectly ordered crystals, without zero-point energy, spin–orbit coupling, a Hubbard U or long-range dispersion forces. VASP gives the energies, forces and stresses, and our own optimiser moves the atoms and the cell, with the stress corrected for the finite cutoff."}, "caution": "Some of these results are doubtful; see the notes after them.", "values": {"volume_Å3_per_atom": 21.83, "density_g_per_cm3": 7.72, "formation_energy_eV_per_atom": -0.195, "band_gap_eV": 0.0, "magnetic_order": "ferromagnetic", "net_spin_moment_μB_per_formula_unit": 1.9, "largest_atomic_spin_moment_μB": 0.5}, "structure": {"cell": {"a": 9.054}, "sites": [["Ca", "2a", 0, 0, 0], ["Fe", "8c", 0.25, 0.25, 0.25], ["Sb", "24g", 0, 0.1624, 0.3344]], "relaxed_in": "AM05", "starting_structure": "a calculated one from the Materials Project", "before_relaxation": {"space_group": "Im-3", "cell": {"a": 9.159}, "sites": [["Ca", "2a", 0, 0, 0], ["Fe", "8c", 0.25, 0.25, 0.25], ["Sb", "24g", 0, 0.1606, 0.3349]]}}, "notes_on_the_results": {"notes": ["Relaxed CaFe₄Sb₁₂: space group Im-3, 17 atoms in the primitive cell, 21.83 Å³ per atom, 7.72 g/cm³", "Neighbours: Ca has 12 Sb at 3.37 Å [distorted icosahedron]. Fe has 6 Sb at 2.52 Å [octahedron, angles 85 to 95°]. Sb has 2 Fe at 2.52 Å (128° apart), 2 Sb at 2.94 and 3.00 Å and 1 Ca at 3.37 Å. The shortest Ca–Fe distance is 3.92 Å.", "Formation energy: −0.195 eV per atom, from fcc Ca (space group Fm-3m), hcp Fe (space group P6_3/mmc, antiferromagnetic in AM05, unlike the real metal; AM05 puts this form 46 meV per atom lower than bcc Fe) and rhombohedral Sb (space group R-3m).", "Magnetism: ferromagnetic, with a net moment of 1.90 μB per formula unit (μ₀M = 0.060 T). The moments within atomic spheres, whose radii are about 0.4 of each atom's shortest bond and so grow with it, are Fe 0.50 μB. DFT often gives a metal weak moments that the real one lacks, so these may not be real.", "This is the lowest state found from ten collinear starts. On the structure relaxed from parallel spins, rougher runs with fewer k-points give the states these energies in meV per Fe, by the share of Fe–Fe pairs that are opposed: parallel, 0; 1/3 at 4.53 Å and 2/3 at 6.40 Å, +9.7; all at 4.53 Å and none at 6.40 Å, +14.8; 1/3 at 4.53 Å and half at 6.40 Å, +14.9. With each relaxed and with the full k-points, the best other state lies 10.2 meV per Fe higher. The list leaves out further states, from +16.3 up.", "Band gap (AM05): none, so it is a metal. The density of states at the Fermi level, averaged over about 0.1 eV, is 0.90 per eV per atom. Its spin polarisation is 94%, in favour of the minority spin. It isn't a half-metal: the majority spin has a gap of 0.38 eV, but the Fermi level lies 0.23 eV below it."]}, "run_times": {"this_calculation": ["VASP, AM05 single point, 15 runs: from 73 s (17 atoms, 4×4×4 k-mesh, light settings) to 40 min (34 atoms, 54 k-points, spin-polarised) on 32 vCPUs, summing to 3.4 h.", "The learned potential PET-OMat, finite-difference Hessian to precondition DFT's relaxation, 4 runs: from 8 s to 14 s (both of those: 34 atoms) on 4 vCPUs, summing to 43 s.", "VASP, AM05 relaxation, 4 runs (spin-polarised): from 12 min (17 atoms, 4×4×4 k-mesh, 4 steps) to 4.8 h (34 atoms, 32 k-points, 6 steps) on 32 vCPUs (AMD EPYC), summing to 8.9 h.", "VASP, AM05 single point with band energies (17 atoms, 108 k-points, bands at 34 k-points, spin-polarised): 15 min on 32 vCPUs (AMD EPYC).", "Together these used 403 vCPU-hours."]}}